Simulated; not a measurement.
{"formula": "Gd2CuO4", "space_group": "Cmce", "property": "effective masses", "method": {"name": "r²SCAN without spin–orbit coupling or phonons, as the bare bands' conductivity masses, averaged over each edge's carriers at 300 K", "program": "The DFT code and BoltzTraP2 26.3.1", "known_error": "We have no test on magnets, whose masses depend strongly on the functional."}, "notes": ["A carrier's mass is the harmonic mean over directions.", "The distance to the next band is the least at one k-point, among the states within 0.1 eV of the edge.", "Spin–orbit coupling on its heavy atoms can change the masses markedly.", "The moments are held in their order, which a real crystal may have lost at 300 K. Another order, even of nearly the same energy, can halve or double a heavy mass.", "Values are capped at 50 mₑ. A heavier mass is only rough, and the interpolation's noise can make it far too light.", "Coordinates of k are in the reciprocal axes of the conventional cell.", "The remaining notes are on the crystal's structure and ground state.", "r²SCAN can choose the wrong magnetic order, or give one to a crystal that really has none."], "caution": "Some of these results are doubtful; see the notes after them.", "structure": {"cell": {"a": 11.949, "b": 5.494, "c": 5.493}, "sites": [["Gd", "8d", 0.3487, 0, 0], ["Cu", "4a", 0, 0, 0], ["O", "8e", 0.25, 0.2428, 0.25], ["O", "8f", 0, 0.2193, 0.7198]], "relaxed_in": "r²SCAN", "starting_structure": "a calculated one from the Open Quantum Materials Database"}, "values": {"electron_mass_mₑ": 1.1, "electron_masses_by_direction_mₑ": {"along b": 0.75, "along c": 0.75, "along a": "over 50"}, "electron_density_of_states_mass_mₑ": 3.1, "effective_density_of_conduction_states_at_300_K_per_cm3": 1.3e+20, "conduction_bottom_at": "zone-boundary point k = (0.5, 0.5, 0.5)", "distance_to_the_next_conduction_band_of_its_spin_eV": 3.59, "hole_mass_mₑ": 0.6, "hole_masses_by_direction_mₑ": {"along c": 0.39, "along b": 0.41, "along a": "over 50"}, "hole_density_of_states_mass_mₑ": 2.8, "effective_density_of_valence_states_at_300_K_per_cm3": 1.2e+20, "valence_top_at": "zone-boundary point k = (1, 0, 0.5)", "distance_to_the_next_valence_band_of_its_spin_eV": 0.49}, "ground_state": {"method": "r²SCAN", "program": "dft", "energy_above_hull_meV_per_atom": 0, "magnetic_order": "antiferromagnetic"}, "notes_on_the_results": {"notes": ["Electrons, whose edge lies at the zone-boundary point k = (0.5, 0.5, 0.5): 0.75 mₑ along b, 0.75 along c and 1800 along a, with a harmonic mean of 1.13. Their density-of-states mass, with all bands and valleys, is 3.06 mₑ. At the edge's own wavevector, the next band of its spin lies 3.73 eV higher. Among the states within 0.1 eV of the edge, that vertical distance falls to about 3.59 eV.", "Holes, whose edge lies at the zone-boundary point k = (1, 0, 0.5): 0.39 mₑ along c, 0.41 along b and 870 along a, with a harmonic mean of 0.60. Their density-of-states mass, with all bands and valleys, is 2.82 mₑ. At the edge's own wavevector, the next band of its spin lies 0.64 eV lower. Among the states within 0.1 eV of the edge, that vertical distance falls to about 0.49 eV.", "The gap of these bands, 0.52 eV, is well under HSE06's, 2.63, but HSE06 can overstate the gaps of such compounds, so either may be the nearer.", "The remaining notes are on the crystal's structure and ground state.", "Without a U, the gap in r²SCAN of a compound with moments on an open d shell can be several times too narrow."]}, "run_times": {"this_property": ["r²SCAN single point with band energies, 6 runs (14 atoms, 200 k-points, spin-polarised): from 23 s (bands at 1 k-point) to 70 s (bands at 262 k-points) on 16 vCPUs (AMD EPYC), summing to 4.8 min.", "BoltzTraP2, band interpolation and Boltzmann transport (14 atoms, 4 bands, 614 irreducible k-points): 6 s on 4 vCPUs (AMD EPYC).", "Together these used 78 vCPU-minutes."]}}